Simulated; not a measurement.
{"formula": "Sr2Ir2Zn", "space_group": "Immm", "property": "magnetic moments under pressure", "method": {"name": "r²SCAN, from cells of slightly less and more volume with the shape and atoms relaxed, at 0 K", "program": "dft", "known_error": "In our tests of r²SCAN on three strongly magnetic metals, the net moment's fall with pressure was within 12% of the measured one in two of them, but three times too small in YFe₂, and in 29 crystals whose d ln m/d ln V was 1 or more, another meta-GGA found no magnetic order in half, and typically differed by a factor of two in the rest."}, "notes": ["The values leave out spin–orbit coupling.", "The remaining notes are on the crystal's structure and ground state.", "The magnetic orders were compared without spin–orbit coupling, which is strong on Ir, and can change which is lowest."], "caution": "The crystal's structure or ground state is in some doubt; see the notes after the results.", "values": {"log_moment_slope_with_log_volume": 2.86, "hydrostatic_bulk_modulus_GPa": 76.1}, "structure": {"cell": {"a": 4.42, "b": 5.356, "c": 9.619}, "sites": [["Sr", "4i", 0, 0, 0.3052], ["Ir", "4g", 0, 0.2609, 0], ["Zn", "2b", 0, 0.5, 0.5]], "relaxed_in": "r²SCAN", "starting_structure": "a calculated one from the Alexandria database"}, "ground_state": {"method": "r²SCAN", "program": "dft", "energy_above_hull_meV_per_atom": 14, "magnetic_order": "ferromagnetic", "kind_of_order_is_decided_in_this_method": false}, "notes_on_the_results": {"notes": ["With 2% less and more volume (steps of 0.02 in ln V), and the shape and atoms relaxed, in the same magnetic order, the pressure changes by +1.60 and −1.44 GPa, which is a bulk modulus of 76.1 GPa. Each 1% of volume changes a by 0.40%, b by 0.02% and c by 0.57%.", "The integral of the spin density's size, which is 0.20 μB per atom, changes by −5.74% when squeezed and by +5.68% when stretched, so d ln m/d ln V is 2.86. The net moment changes by −0.040 and +0.043 μB per formula unit.", "The remaining notes are on the crystal's structure and ground state.", "The magnetic order is undecided, since the lowest states are too close to rank with confidence. DFT often gives a metal weak moments that the real one lacks, so this one's may not be real.", "Spin–orbit coupling takes the ground state's largest spin moment from 0.40 to 0.19 μB."]}, "run_times": {"this_property": ["r²SCAN relaxation in a fixed cell, 6 runs (5 atoms, 784 k-points, spin-polarised): from 12 s (2 steps) to 23 s (4 steps) on 16 vCPUs (AMD EPYC), summing to 1.7 min."]}}